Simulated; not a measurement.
{"formula": "Tl2Hg3Te4", "space_group": "C2/c", "property": "relaxed structure and ground state", "method": {"name": "rev-vdW-DF2", "program": "VASP 6.6.1", "in_general": "The crystal is relaxed with density functional theory in VASP, a plane-wave PAW code, using rev-vdW-DF2, a nonlocal van der Waals functional, with spin. DFT starts from a learned potential's guess (PET-MAD or PET-OMat) where that lies near the starting structure, and from the starting structure too where the guess goes far. A few collinear magnetic orders are tried wherever a moment survives, and the relaxation keeps the starting symmetry unless such an order lowers it. All this is at 0 K, for perfectly ordered crystals, without zero-point energy, spin–orbit coupling or a Hubbard U. VASP gives the energies, forces and stresses, and our own optimiser moves the atoms and the cell, with the stress corrected for the finite cutoff.", "caveats": ["Spin–orbit coupling, which is left out, may narrow or close this gap. In our tests on 202 insulators with thallium, pooled over methods from PBE and r²SCAN to hybrids and G₀W₀, it took 0.15 eV off the gap in the median, and up to 1.0."]}, "values": {"volume_Å3_per_atom": 32.64, "density_g_per_cm3": 8.6, "formation_energy_eV_per_atom": -0.162, "band_gap_eV": 0.48, "least_direct_gap_eV": 0.48, "magnetic_order": "none"}, "structure": {"cell": {"a": 12.787, "b": 7.51, "c": 13.86, "beta": 118.02}, "sites": [["Tl", "8f", 0.1542, 0.0862, 0.0421], ["Hg", "4e", 0, 0.1416, 0.25], ["Hg", "8f", 0.0577, 0.3748, 0.6523], ["Te", "8f", 0.1091, 0.3662, 0.4395], ["Te", "8f", 0.1895, 0.0961, 0.7737]], "relaxed_in": "rev-vdW-DF2", "starting_structure": "a measured one from the Crystallography Open Database", "before_relaxation": {"space_group": "C2/c", "cell": {"a": 12.648, "b": 7.357, "c": 13.701, "beta": 117.48}, "sites": [["Tl", "8f", 0.1516, 0.0912, 0.0383], ["Hg", "4e", 0, 0.1381, 0.25], ["Hg", "8f", 0.0692, 0.3858, 0.6519], ["Te", "8f", 0.1053, 0.3702, 0.4337], ["Te", "8f", 0.185, 0.0987, 0.7702]]}}, "measured": ["Measured at an unlisted temperature: a = 12.648 Å, b = 7.357 Å, c = 13.701 Å and β = 117.48° (Johnsen et al., Chemistry of Materials, 2011; COD 4000819). The relaxed volume is 3.9% larger. In the measured cell, the relaxed fractional coordinates put every atom within 0.17 Å of its measured place."], "notes_on_the_results": {"notes": ["Relaxed Tl₂Hg₃Te₄: space group C2/c, 18 atoms in the primitive cell, 32.64 Å³ per atom, 8.60 g/cm³", "Neighbours: Tl has 5 Te at 3.32 to 3.95 Å, 1 Hg at 3.53 Å and 1 Tl at 3.78 Å [1 more Te at 4.08 Å]. Hg1 has 4 Te (2 at 2.87 and 2 at 2.90 Å) [HgTe₄ tetrahedron, angles 104 to 119°]. Hg2 has 4 Te (2 at 2.72, 1 at 3.31 and 1 at 3.34 Å, the nearest two 164° apart) and 1 Tl at 3.53 Å [HgTe₄, with angles of 73 to 164°]. Te1 has 3 Hg (1 at 2.72, 1 at 2.87 and 1 at 3.31 Å, the nearest two 93° apart) and 2 Tl at 3.35 and 3.62 Å. Te2 has 3 Hg (1 at 2.72, 1 at 2.90 and 1 at 3.34 Å, the nearest two 99° apart) and 3 Tl (1 at 3.32, 1 at 3.38 and 1 at 3.95 Å). The shortest Hg–Hg distance is 3.64 Å.", "DFT ends in this structure both from the starting structure and from a learned potential's guess.", "Formation energy: −0.162 eV per atom, from hcp Tl (space group P6_3/mmc), β-Hg (space group I4/mmm; rev-vdW-DF2 puts this form 18 meV per atom lower than α-Hg) and trigonal Te (space group P3_121).", "Magnetism: no moments survive from a start with parallel spins.", "Band gap (rev-vdW-DF2): 0.48 eV, direct, at Γ. Spin–orbit coupling, which is left out, may narrow or close this gap. In our tests on 202 insulators with thallium, pooled over methods from PBE and r²SCAN to hybrids and G₀W₀, it took 0.15 eV off the gap in the median, and up to 1.0."]}, "run_times": {"this_calculation": ["VASP, rev-vdW-DF2 single point, 4 runs (18 atoms): from 2.6 min (15 k-points, spin-polarised, light settings) to 8.1 min (4×4×4 k-mesh) on 32 vCPUs (AMD EPYC), summing to 21 min.", "The learned potential PET-OMat, finite-difference Hessian to precondition DFT's relaxation, 3 runs (18 atoms): 11 to 14 s each on 4 vCPUs (AMD EPYC), summing to 37 s.", "VASP, rev-vdW-DF2 relaxation, 3 runs (18 atoms): from 10 min (15 k-points, 6 steps) to 14 min (15 k-points, 8 steps) on 32 vCPUs (AMD EPYC), summing to 36 min.", "VASP, rev-vdW-DF2 single point with band energies (18 atoms, 48 k-points, bands at 96 k-points): 11 min on 32 vCPUs (Intel Xeon).", "Together these used 36 vCPU-hours."]}}